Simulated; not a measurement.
{"formula": "Fe", "space_group": "Im-3m", "property": "lattice thermal conductivity", "of": {"temperature_K": 600}, "method": {"name": "the phonons' Boltzmann equation with three-phonon, four-phonon and isotope scattering but none by electrons or spins, and wave-like tunnelling between branches, on forces from r²SCAN", "program": "The DFT code, phono3py 4.13 and FourPhonon 1.3, with our own scripts for the force constants", "known_error": "In our test on six metals, against the lattice's part in published calculations that have the electrons' scattering, three came within 15% and three were about 2 to 4 times too high, and four carbides and nitrides that we checked for their high values were 4 to 9 times too high."}, "notes": ["The conductivity is a mean over directions, for the perfect lattice as it is at 0 K, whether or not that survives to this temperature.", "The force constants were fitted to the forces in 66 randomly displaced supercells.", "The forces are those of its ferromagnetic order at 0 K. Heat that the spins carry is left out, and so is their scattering of phonons.", "In r²SCAN the crystal has no gap, or one of under 0.1 eV. Heat that electrons carry, which is most of a good metal's, is left out, and so is their scattering of phonons. In our test, InAs, InSb and black phosphorus, whose calculated gaps are under 0.1 eV, came within 13% of their measured conductivities. Cu, TiC and θ-TaN came within 15% of the lattice's part in published calculations that have that scattering, but W was 4 times as high. Al was about 2 to 3.5 times as high as published even without it.", "The strongest bonds set the cubic forces' share, which says little of a loosely held atom.", "The carriers' medians are weighted by the heat that each mode carries, and that of the free path needn't be the product of the other two. These medians follow whichever modes still carry the heat, so more scattering can raise them.", "Branches are counted from the lowest at each wavevector.", "The phonons' mesh has 29,791 wavevectors, and a listed mode's share of the heat is that of all its equivalent wavevectors together. The modes nearest Γ also stand for the longer waves that the mesh misses, so their shares, and those of the lowest frequencies, depend on the mesh. The four-phonon rates are sampled at random, so the lifetime and share of a mode that is scattered mostly that way can be far off.", "The grains' walls are taken to scatter every phonon.", "The heat capacity and the diffusivity too are the vibrations' alone.", "The supercells' electrons are smeared by 0.2 eV, which weakens any anomaly that comes from the Fermi surface.", "Wavevectors q are in the reciprocal axes of the conventional cell.", "The remaining notes are on the crystal's structure and ground state.", "r²SCAN can give a metal moments that are too large, or that the real one lacks, and can choose the wrong order."], "caution": "Some of these results are doubtful; see the notes after them.", "values": {"conductivity_W_per_m_K": 47, "isotopically_pure_conductivity_W_per_m_K": 48, "conductivity_in_100_nm_grains_W_per_m_K": 37, "lattice_thermal_diffusivity_mm2_per_s": 14, "isochoric_heat_capacity_MJ_per_m3_K": 3.44, "heat_carriers": {"median_free_path_nm": 23, "median_speed_km_per_s": 3.0, "median_lifetime_ps": 5.5, "percent_of_heat_capacity_that_carries_half_the_heat": 19}, "frequency_below_which_heat_is_carried_cm-1": {"50%": 179, "90%": 247}, "percent_of_heat_by_frequency_cm-1": {"0 to 50": 5, "50 to 100": 9, "100 to 150": 18, "150 to 200": 32, "200 to 250": 27, "250 to 300": 9}, "percent_of_heat_by_branch": {"1": 35, "2": 37, "3": 28}, "modes_that_carry_the_most_heat": [{"branch": 3, "at": "q = (1/31, 1/31, 0)", "equivalent_wavevectors": 12, "frequency_cm-1": 32, "speed_km_per_s": 6.0, "lifetime_ps": 92, "percent_of_heat": 1.8}, {"branch": 3, "at": "q = (2/31, 0, 0)", "equivalent_wavevectors": 6, "frequency_cm-1": 40, "speed_km_per_s": 5.2, "lifetime_ps": 100, "percent_of_heat": 0.6}, {"branch": 3, "at": "q = (3/31, 2/31, 1/31)", "equivalent_wavevectors": 48, "frequency_cm-1": 84, "speed_km_per_s": 5.9, "lifetime_ps": 9.1, "percent_of_heat": 0.5}, {"branch": 3, "at": "q = (2/31, 1/31, 1/31)", "equivalent_wavevectors": 24, "frequency_cm-1": 56, "speed_km_per_s": 6.1, "lifetime_ps": 15, "percent_of_heat": 0.5}, {"branch": 2, "at": "q = (1/31, 1/31, 0)", "equivalent_wavevectors": 12, "frequency_cm-1": 19, "speed_km_per_s": 3.6, "lifetime_ps": 60, "percent_of_heat": 0.4}, {"branch": 3, "at": "q = (3/31, 1/31, 0)", "equivalent_wavevectors": 24, "frequency_cm-1": 66, "speed_km_per_s": 5.6, "lifetime_ps": 16, "percent_of_heat": 0.4}, {"branch": 2, "at": "q = (2/31, 1/31, 1/31)", "equivalent_wavevectors": 24, "frequency_cm-1": 30, "speed_km_per_s": 3.4, "lifetime_ps": 38, "percent_of_heat": 0.4}, {"branch": 3, "at": "q = (5/31, 2/31, 1/31)", "equivalent_wavevectors": 48, "frequency_cm-1": 116, "speed_km_per_s": 5.5, "lifetime_ps": 6.4, "percent_of_heat": 0.3}], "heat_capacity_weighted_anharmonic_linewidth_percent_of_frequency": 0.64, "cubic_forces_at_classical_thermal_displacements_percent_of_harmonic": 17, "four_phonon_percent_of_heat_carrying_phonons_scattering": 29, "tunnelling_percent_of_conductivity": 0}, "structure": {"cell": {"a": 2.866}, "sites": [["Fe", "2a", 0, 0, 0]], "relaxed_in": "r²SCAN", "starting_structure": "a measured one from the Crystallography Open Database"}, "ground_state": {"method": "r²SCAN", "program": "dft", "energy_above_hull_meV_per_atom": 0, "magnetic_order": "ferromagnetic"}, "notes_on_the_results": {"notes": ["Its phonons live so long that scattering by electrons, which is left out, may well dominate. So the conductivity may be several times too high, and fall too fast with temperature.", "The conductivity would be 115% higher without four-phonon scattering, and 30% lower in the relaxation-time approximation. The rise without four-phonon scattering is more than those collisions' share suggests, partly since it rests on modes with little other scattering, which are sampled coarsely.", "A separate calculation of its harmonic spectrum, by frozen waves, found no imaginary mode at its own wavevectors."]}, "run_times": {"this_property": ["Drawing of randomly displaced supercells: 1 s on 4 vCPUs (AMD EPYC).", "r²SCAN single point, 70 runs (spin-polarised): from 33 s (16 atoms, 4×4×4 k-mesh) to 7.1 min (29 atoms, 128 k-points) on 16 vCPUs, summing to 2.6 h.", "phono3py and FourPhonon, phonon Boltzmann transport with three-phonon scattering and randomly sampled four-phonon processes, after a fit of force constants to given forces (1 atom, 29,791 three-phonon q-points): 8.3 min on 16 vCPUs (AMD EPYC).", "Together these used 45 vCPU-hours."]}}